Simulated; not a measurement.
{"formula": "Cs3Sb2Br9", "space_group": "P-3m1", "property": "a U for most anions' p and metals' d shells, and the gap", "method": {"name": "ACBN0, starting from the crystal as relaxed in r²SCAN+rVV10", "program": "Octopus 16.4; Quantum ESPRESSO 7.5", "run_in": "PBEsol+U by ACBN0", "as_run": ["Octopus calculated a U, less its J, for each shell below, from its own orbitals and occupations by ACBN0, self-consistently in PBEsol, without spin or spin–orbit coupling and with no atom moved."], "by_quantity": ["band gap: PBEsol with ACBN0's U's"], "in_general": "ACBN0 gives most anions' p shells and most metals' filled or filling d shells a U, from their Hartree–Fock energy, self-consistently in PBEsol without spin–orbit coupling. Its orbitals aren't orthogonalised, which can change gaps by 1 eV. A magnet starts from its ground state's order, and its orbitals' states aren't searched. On 67 crystals, four magnetic, our tests missed measured gaps by 0.5 eV on average, and by up to 2.4. Octopus calculates the U's and the bands, and Quantum ESPRESSO checks the gap with the same U's. Our own scripts read the gaps from them."}, "notes": ["Octopus calculated a U, less its J, for each shell below, from its own orbitals and occupations by ACBN0, self-consistently in PBEsol, without spin or spin–orbit coupling and with no atom moved.", "The band edges were sought on the k-mesh, and at the ground state's own edges and nearest valleys."], "values": {"band_gap_by_ACBN0_in_eV": 2.41, "mean_U_of_the_most_electronegative_anion's_p_shell_by_ACBN0_in_eV": 4.8}, "structure": {"cell": {"a": 7.829, "c": 9.668}, "sites": [["Cs", "1a", 0, 0, 0], ["Cs", "2d", "1/3", "2/3", 0.3305], ["Sb", "2d", "1/3", "2/3", 0.8087], ["Br", "3e", 0.5, 0, 0], ["Br", "6i", 0.1676, 0.8324, 0.6602]], "relaxed_in": "r²SCAN+rVV10", "starting_structure": "a measured one from the Crystallography Open Database"}, "notes_on_the_results": {"notes": ["Hubbard U: Sb 4d 18.28, Br1 4p 4.83 and Br2 4p 4.82 eV. No other shell gets one. A state counts towards a U by its share on that shell, so the U is smaller, often by half, where the shell's band mixes with another.", "Band gap: those U's give 2.41 eV (Quantum ESPRESSO, which checks it, gives 2.40 eV). It is direct. In plain PBEsol, on the same structure, the gap is 1.77 eV."]}, "run_times": {"this_calculation": ["Octopus, PBEsol ACBN0 self-consistent DFT+U ground state with a second run without U (14 atoms, 2×2×2 k-mesh, 46×46×58 real-space grid): 30 min on 16 vCPUs (Intel Xeon)."]}}